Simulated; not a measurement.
{"formula": "C6H10O3", "space_group": "P-1", "property": "relaxed structure and formation energy", "method": {"name": "r²SCAN+rVV10", "program": "dft", "known_error": "On molecular and organic crystals with hydrogen in our tests, none with a Hubbard U, it put 14 formation energies 0.1 eV per atom below their measured enthalpies, and made volumes 5% too small, on average. Its competing phases and elements may have used any of our builds. Put on one zero, their energies agreed within 0.13 meV per atom in nine of ten, but about one magnetic run in fifty ended in another state."}, "notes": ["The hull is built from a list of measured and predicted phases of these elements, in the same method. Most of those were relaxed by a learned potential and then loosely by DFT, which in a few left the potential's cell as it was.", "The formation energy leaves out zero-point energy, which matters with so much hydrogen.", "The cohesive energy is relative to free atoms, and not to free molecules.", "An organic compound can lie far above the hull and still keep, since its bonds change only over high barriers.", "The groups are judged by their atoms' distances, and leave out bonds to metals.", "A label such as C1 counts that element's sites, in the structure's order.", "The formation energy is relative to graphite, H₂ molecules and O₂ molecules.", "In a crystal of molecules, the gap in r²SCAN+rVV10 was typically 35 to 45% narrower than by G₀W₀ in our tests."], "structure": {"cell": {"a": 6.646, "b": 6.908, "c": 7.738, "alpha": 111.48, "beta": 95.07, "gamma": 107.91}, "sites": [["C", "2i", 0.1302, 0.1919, 0.3751], ["C", "2i", 0.1372, 0.318, 0.0959], ["C", "2i", 0.1903, 0.3164, 0.5931], ["C", "2i", 0.1819, 0.3709, 0.3021], ["C", "2i", 0.268, 0.5773, 0.4489], ["C", "2i", 0.2779, 0.5583, 0.6297], ["H", "2i", -0.0291, 0.1988, 0.0274], ["H", "2i", 0.0422, 0.9146, 0.6787], ["H", "2i", 0.0486, 0.2829, 0.6551], ["H", "2i", 0.1587, 0.4666, 0.0691], ["H", "2i", 0.2221, 0.083, 0.3242], ["H", "2i", 0.2454, 0.2392, 0.0255], ["H", "2i", 0.3102, 0.2743, 0.6631], ["H", "2i", 0.3693, 0.7871, 0.3306], ["H", "2i", 0.4094, 0.7727, 0.0267], ["H", "2i", 0.4605, 0.0016, 0.7972], ["O", "2i", 0.3341, 0.7825, 0.4525], ["O", "2i", 0.3475, 0.7208, 0.7869], ["O", "2i", 0.469, 0.8372, 0.1642]], "relaxed_in": "r²SCAN+rVV10", "before_relaxation": {"source": "a measured one from the Crystallography Open Database", "space_group": "P-1", "cell": {"a": 6.883, "b": 6.998, "c": 7.866, "alpha": 111.53, "beta": 95.62, "gamma": 106.79}, "sites": [["C", "2i", 0.1304, 0.1988, 0.3854], ["C", "2i", 0.1513, 0.3193, 0.1083], ["C", "2i", 0.1879, 0.3217, 0.5997], ["C", "2i", 0.1879, 0.3735, 0.3132], ["C", "2i", 0.2698, 0.5736, 0.4553], ["C", "2i", 0.2764, 0.559, 0.6355], ["H", "2i", 0.0026, 0.2391, 0.0501], ["H", "2i", 0.0205, 0.888, 0.6601], ["H", "2i", 0.0631, 0.2927, 0.6522], ["H", "2i", 0.1956, 0.4552, 0.0898], ["H", "2i", 0.2094, 0.0986, 0.3438], ["H", "2i", 0.2316, 0.2282, 0.0503], ["H", "2i", 0.2924, 0.2773, 0.6562], ["H", "2i", 0.361, 0.774, 0.352], ["H", "2i", 0.406, 0.783, 0.05], ["H", "2i", 0.48, 0.02, 0.797], ["O", "2i", 0.3398, 0.7767, 0.4591], ["O", "2i", 0.3429, 0.7178, 0.7882], ["O", "2i", 0.4527, 0.8392, 0.1698]]}}, "values": {"formation_energy_eV_per_atom": -0.439, "energy_above_hull_meV_per_atom": 134, "cohesive_energy_eV_per_atom": 4.55, "band_gap_eV": 2.83, "gap_is_direct": false, "least_direct_gap_eV": 2.96, "density_g_per_cm3": 1.41, "volume_Å3_per_atom": 8.06, "magnetic_order": "none", "covalent_groups_of_non_metals_per_formula_unit": {"C6H8O2": 1, "H2O": 1}, "dimensions_of_bonding": 0, "is_polar": false, "nearest_neighbours_Å": {"H–O": 0.98, "C–H": 1.09, "C–O": 1.24, "C–C": 1.36}, "neighbours": {"C1 and C3": "2 H at 1.09 to 1.10 Å (107° apart) and 2 C at 1.50 to 1.53 Å (C–C–C 104 to 105°)", "C2": "3 H (2 at 1.09 and 1 at 1.10 Å) and 1 C at 1.48 Å", "C4": "3 C (1 at 1.36, 1 at 1.48 and 1 at 1.50 Å)", "C5 and C6": "1 O at 1.24 to 1.34 Å and 2 C at 1.36 to 1.50 Å", "H1, H2, H3, H4, H5, H6 and H7": "1 C at 1.09 to 1.10 Å", "H8 and H9": "1 O at 0.98 to 1.00 Å, facing 1 O at 1.60 to 1.74 Å (O–H···O 166 to 168°)", "H10": "1 O at 0.98 Å, facing 1 O at 1.82 Å (O–H···O 166°)", "O1": "1 H at 1.00 Å and 1 C at 1.34 Å", "O2": "1 C at 1.24 Å", "O3": "2 H at 0.98 Å (106° apart)"}, "lowest_mixture_of_other_formulas": [{"formula": "H2O", "space_group": "R-3", "share_of_atoms": 0.474, "formation_energy_eV_per_atom": -1.067, "structure_is_from": "the Materials Project"}, {"formula": "CH4", "space_group": "I-43m", "share_of_atoms": 0.263, "formation_energy_eV_per_atom": -0.258, "structure_is_from": "the Materials Project"}, {"formula": "C", "share_of_atoms": 0.263}], "energy_above_that_mixture_meV_per_atom": 134}, "measured": ["Measured at 153 K: a = 6.883 Å, b = 6.998 Å, c = 7.866 Å, α = 111.53°, β = 95.62° and γ = 106.79° (Fayle et al., Acta Crystallographica C, 1998; COD 2007133). The relaxed volume is 6.7% smaller. In the measured cell, the relaxed fractional coordinates put every atom but H within 0.13 Å of its measured place, and every H within 0.34 Å. A measured place of H is often rough, above all where it was found with X-rays, which hardly see H and put it too near the atom that it is bonded to.", "Measured: volume 8.64 Å³/atom (153 K, diffraction)."], "notes_on_the_results": {"notes": ["DFT reaches this structure both by itself and after a learned potential has taken the relaxation's first steps. No distortion of lower symmetry was looked for, except any that an order of spins or orbitals brings, so the crystal may be unstable against one.", "Its volume ends 7% smaller than in the measured structure from which it began. The calculation leaves out thermal and zero-point expansion.", "The strongest bonds, judged by their lengths, form separate C₆H₈O₂ and H₂O groups, and the shortest contact between those is H–O at 1.60 Å. Between atoms other than H it is O–O at 2.59 Å.", "Another structure of this formula, a measured one (COD 1564307) in space group P2_1/c, made of separate C₆H₁₀O₃ molecules, lies 4 meV per atom below the crystal, which counts as a tie, and its volume is about 7% larger.", "The relaxed crystal is itself among the listed phases, and the Materials Project or the COD lists a sample in its space group.", "No moments survive from a start with parallel spins.", "The band gap is indirect, from the zone-boundary point k = (0, 0, 0.5) to a point near k = (0.37, 0.29, −0.45). The least direct gap lies at Γ. Here k is in the reciprocal axes of the conventional cell."]}, "run_times": {"relaxation_and_ground_state": ["The learned potential PET-MAD, first guess at the structure, which DFT may not use (38 atoms): 22 s on 4 vCPUs (AMD EPYC).", "r²SCAN+rVV10 single point, 2 runs (38 atoms, 36 k-points, spin-polarised): 9 to 11 s each on 16 vCPUs (AMD EPYC).", "r²SCAN+rVV10 relaxation, 5 runs (38 atoms): from 8 s (36 k-points, 2 steps) to 21 s (36 k-points, 16 steps) on 16 vCPUs (AMD EPYC), summing to 71 s.", "r²SCAN+rVV10 single point with band energies, 3 runs (38 atoms, 36 k-points): from 5 s (bands at 15 k-points) to 10 s (bands at 155 k-points) on 16 vCPUs (AMD EPYC), summing to 22 s.", "Together these used 32 vCPU-minutes."]}}